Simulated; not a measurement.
{"formula": "WS2", "space_group": "P6_3/mmc", "property": "core-level shift in X-ray photoemission", "of": {"line": "S 2p", "reference": "2H-TaS₂, in space group 194"}, "method": {"name": "r²SCAN without spin–orbit coupling, with a core electron taken out of one atom in a supercell of 54 atoms, and the valence electrons relaxed (ΔSCF). Our own script subtracts the reference crystal's result", "program": "VASP 6.6.1, with our DFT code and pydefect 0.10.1 for a charged supercell's images", "known_error": "In our tests on 31 lines of mostly covalent crystals with a gap and no oxygen or halogen, it missed the measured shifts by 0.3 eV on average, usually too high, and by about 0.9 in diamond, AlN and ZnS, while in ionic oxides most shifts were about 1 eV too high."}, "notes": ["The hole leaves the supercell charged. The screening part includes a correction of +0.15 eV for its periodic images, with the electrons' permittivity of 5.4 to 13.3 that our DFT code gives in r²SCAN.", "Counted from the valence band's top, as the known error's measurements of such crystals are too, a shift tells as much of that top as of the atom's charge. Counted from the Fermi level, as most spectra are, the line would lie higher by up to that top's real distance from the conduction band. The top is r²SCAN's, whose error differs between kinds of state, so a small shift between two crystals with unlike tops may be the functional's.", "A positive shift is a higher binding energy than the reference's. The initial-state part is from the level's depth in the ground state, and the screening part is positive where the hole is screened less well than in the reference. Satellites, vibrations and surfaces are left out.", "The level's depth is from the crystal's own cell, and the screening part from two runs of the supercell with the same settings, with the hole and without. There the hole's atom is a species of its own, and the others may have softer PAW files.", "The reference was calculated at its measured structure.", "The remaining notes are on the crystal's structure and ground state.", "The gap in r²SCAN+rVV10 is typically 20 to 30% too narrow, by our tests."], "values": {"binding_energy_from_the_valence_band_top_eV": 162.11, "binding_energy_shift_eV": 1.3, "initial_state_part_eV": 0.94, "screening_part_eV": 0.36, "counted_from": "the valence band's top", "reference_counted_from": "the Fermi level"}, "structure": {"cell": {"a": 3.17, "c": 12.492}, "sites": [["W", "2c", "1/3", "2/3", 0.25], ["S", "4f", "1/3", "2/3", 0.6249]], "relaxed_in": "r²SCAN+rVV10", "starting_structure": "a measured one from the Crystallography Open Database"}, "ground_state": {"method": "r²SCAN+rVV10", "program": "our DFT code", "energy_above_hull_meV_per_atom": 0, "magnetic_order": "none"}, "run_times": {"this_property": ["Our DFT code, r²SCAN DFPT permittivity and Born charges with their ground state (6 atoms, 363 k-points, 363-point k-mesh for the density and further k-points of its own for the field's response): 8 s on 16 vCPUs (AMD EPYC).", "pydefect, image-charge correction: 2 s on 4 vCPUs (AMD EPYC).", "Its runs, timed or not, include those on its reference."]}}